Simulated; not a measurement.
{"formula": "RbLaMgBr6", "space_group": "P-31c", "property": "refractive index and optical absorption", "method": {"name": "r²SCAN+rVV10 by independent particles, moved to HSE06's gap, without excitons, local fields, phonons or spin–orbit coupling", "program": "dft", "known_error": "In our tests on 54 crystals with direct gaps over 1.2 eV, it missed the refractive index measured below the gap by 3% on average, while Abbe numbers were about a quarter too high, and absorption near the edge was often only half the measured."}, "notes": ["r²SCAN+rVV10 misplaces the f levels of La, so the transitions from or to them are unreliable.", "The onsets rest on HSE06's gap, which is too narrow in such halides, and leave out excitons, which lower a real edge and so take back part of that error. In our tests on five, that gap lay from 1.5 eV under the measured edge of absorption to 0.3 above it.", "The remaining notes are on the crystal's structure and ground state.", "The gap of a halide in r²SCAN+rVV10 is typically 25 to 35% too narrow, by our tests."], "caution": "Some of these results are doubtful; see the notes after them.", "structure": {"cell": {"a": 7.336, "c": 14.213}, "sites": [["Rb", "2b", 0, 0, 0], ["La", "2c", "1/3", "2/3", 0.25], ["Mg", "2d", "2/3", "1/3", 0.25], ["Br", "12i", 0.0266, 0.3863, 0.6374]], "relaxed_in": "r²SCAN+rVV10", "starting_structure": "a calculated one from the Alexandria database"}, "values": {"refractive_index_at_long_wavelengths": 1.73, "electronic_permittivity": 2.98, "refractive_index_at_589_nm": 1.76, "refractive_index_at_589_nm_by_polarisation": {"across c": 1.77, "along c": 1.73}, "birefringence_at_long_wavelengths": 0.03, "birefringence_at_589_nm": 0.033, "abbe_number": 34, "onset_of_direct_absorption_at_1_per_μm_eV": 5.51, "onset_above_band_gap_eV": 0.03, "onset_of_direct_absorption_at_10_per_μm_eV": 5.63, "direct_absorption_at_589_nm_per_μm": 0, "efficiency_of_an_ideal_solar_cell_0.5_μm_thick_by_direct_absorption_percent": 0.0}, "ground_state": {"method": "r²SCAN+rVV10", "program": "dft", "energy_above_hull_meV_per_atom": 73, "magnetic_order": "none"}, "notes_on_the_results": {"notes": ["Every transition is moved up by 0.97 eV, which makes the least direct gap 5.48 eV, as in HSE06. That is also its band gap.", "The transition across r²SCAN+rVV10's least direct gap, at Γ, is weak: its Kane energy 2|p|²/m is 0.05 eV, as a mean over polarisations (0.08 across c and 0.00 along c). Several states lie at each end, and the Kane energy is summed over those at one end. The first transition at that point whose mean Kane energy is 1 eV or more lies 0.65 eV higher.", "Up to 12 eV, the mean ε₂, smoothed by 0.1 eV, has peaks of 3.0 at 6.5 eV, 5.6 at 8.3 eV and 3.8 at 9.8 eV.", "Spin–orbit coupling, which is left out, narrows the least direct gap by 0.14 eV, and may move the onsets by as much."]}, "run_times": {"this_property": ["HSE06 single point with band energies (18 atoms, 12 k-points, bands at 3 k-points): 16 s on 16 vCPUs (AMD EPYC).", "r²SCAN+rVV10 single point with independent-particle optics (18 atoms, 32 k-points, 208 bands, k·p interpolation between the k-points): 2.8 min on 4 vCPUs (Intel Xeon).", "r²SCAN+rVV10 single point with independent-particle optics (18 atoms, 32 k-points, 1 k-point for the optics, 84 empty bands): 73 s on 4 vCPUs (Intel Xeon).", "Together these used 20 vCPU-minutes."]}}